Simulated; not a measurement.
{"formula": "Ba3YRu2O9", "space_group": "P6_3/mmc", "property": "Raman spectrum", "method": {"name": "harmonic modes at Γ, from force constants by displacements in r²SCAN", "program": "The DFT code, with our own scripts for the modes and their symmetries", "known_error": "In our tests on 11 magnets with a gap, ten of them with a U, half of 62 measured Raman lines were met within 1.2%, and nine in ten within 3.8%."}, "notes": ["Only a few kinds of bond are examined in naming a mode's motion, so it may also stretch others.", "Scattering by magnons is left out.", "The remaining notes are on the crystal's structure and ground state.", "r²SCAN can choose the wrong magnetic order, or give one to a crystal that really has none."], "caution": "The crystal's structure or ground state is in some doubt; see the notes after the results.", "structure": {"cell": {"a": 5.911, "c": 14.463}, "sites": [["Ba", "2b", 0, 0, 0.25], ["Ba", "4f", "1/3", "2/3", 0.0982], ["Y", "2a", 0, 0, 0], ["Ru", "4f", "1/3", "2/3", 0.6617], ["O", "6h", 0.5111, 0.0222, 0.25], ["O", "12k", 0.1757, 0.3514, 0.5886]], "relaxed_in": "r²SCAN", "starting_structure": "a calculated one from the Materials Project"}, "values": {"lines_allowed_by_symmetry": 19, "strongest_line_cm-1": null, "strongest_line_percent_of_area": null, "strongest_line_efficiency_1e-9_per_cm_per_sr": null, "total_efficiency_1e-9_per_cm_per_sr": null, "lines": [{"frequency_cm-1": 62, "symmetry": "E2g", "kinetic_energy_and_motion": "Ba 80%"}, {"frequency_cm-1": 73, "symmetry": "E1g", "kinetic_energy_and_motion": "O 57%, Ba 26%, Ru 17%; turns Ru₂O₉ groups"}, {"frequency_cm-1": 81, "symmetry": "A1g", "kinetic_energy_and_motion": "Ba 99%"}, {"frequency_cm-1": 101, "symmetry": "E1g", "kinetic_energy_and_motion": "Ba 73%, O 23%"}, {"frequency_cm-1": 102, "symmetry": "E2g", "kinetic_energy_and_motion": "Ba 99%"}, {"frequency_cm-1": 126, "symmetry": "E2g", "kinetic_energy_and_motion": "O 59%, Ru 22%, Ba 19%"}, {"frequency_cm-1": 167, "symmetry": "E2g", "kinetic_energy_and_motion": "O 75%, Ru 24%; bends Ru₂O₉ groups"}, {"frequency_cm-1": 256, "symmetry": "E1g", "kinetic_energy_and_motion": "Ru 65%, O 35%; bends Ru₂O₉ groups"}, {"frequency_cm-1": 286, "symmetry": "A1g", "kinetic_energy_and_motion": "Ru 54%, O 46%; bends Ru₂O₉ groups"}, {"frequency_cm-1": 319, "symmetry": "E2g", "kinetic_energy_and_motion": "O 88%; bends Ru₂O₉ groups"}, {"frequency_cm-1": 326, "symmetry": "E1g", "kinetic_energy_and_motion": "O 90%; bends Ru₂O₉ groups"}, {"frequency_cm-1": 349, "symmetry": "E2g", "kinetic_energy_and_motion": "O 91%; bends Ru₂O₉ groups"}, {"frequency_cm-1": 400, "symmetry": "E1g", "kinetic_energy_and_motion": "O 100%; stretches Ru–O antisymmetrically"}, {"frequency_cm-1": 401, "symmetry": "A1g", "kinetic_energy_and_motion": "O 64%, Ru 36%; bends Ru₂O₉ groups"}, {"frequency_cm-1": 520, "symmetry": "E2g", "kinetic_energy_and_motion": "O 83%, Ru 17%; stretches Ru–O"}, {"frequency_cm-1": 594, "symmetry": "E1g", "kinetic_energy_and_motion": "O 95%; stretches Ru–O antisymmetrically"}, {"frequency_cm-1": 594, "symmetry": "A1g", "kinetic_energy_and_motion": "O 94%; stretches Ru–O symmetrically"}, {"frequency_cm-1": 612, "symmetry": "E2g", "kinetic_energy_and_motion": "O 95%; stretches Ru–O antisymmetrically"}, {"frequency_cm-1": 792, "symmetry": "A1g", "kinetic_energy_and_motion": "O 95%; stretches Ru–O symmetrically"}], "optical_modes_by_where_symmetry_allows_them": {"Raman": "5A1g + 6E1g + 8E2g", "infrared": "6A2u + 8E1u", "neither Raman nor infrared": "A1u + 2A2g + 6B1g + 2B1u + B2g + 6B2u + 7E2u"}}, "ground_state": {"method": "r²SCAN", "program": "dft", "energy_above_hull_meV_per_atom": 0, "magnetic_order": "antiferromagnetic"}, "notes_on_the_results": {"notes": ["The lines' areas aren't calculated. The DFT code gives a magnet's only in a GGA, and in PBEsol without a U this one has no gap, or almost none.", "A separate calculation of its harmonic spectrum, by frozen waves, found no imaginary mode at its own wavevectors.", "The remaining notes are on the crystal's structure and ground state.", "Without a U, the gap in r²SCAN of a compound with moments on an open d shell can be several times too narrow.", "The ground state leaves out spin–orbit coupling, which is strong on Ru, and can change or remove the moments, and with them the order and any gap."]}, "run_times": {"this_property": ["r²SCAN finite-difference Γ-point phonons with their ground state, 2 runs (30 atoms, spin-polarised): 22 min (81 k-points) and 80 min (324 k-points) on 16 vCPUs (AMD EPYC).", "PBEsol single point (30 atoms, 32 k-points, spin-polarised): 26 s on 4 vCPUs (AMD EPYC).", "Together these used 27 vCPU-hours."]}}